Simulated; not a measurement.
{"formula": "K2SrCl4", "space_group": "Pbam", "property": "effective masses", "method": {"name": "r²SCAN+rVV10 without spin–orbit coupling or phonons, as the bare bands' conductivity masses, averaged over each edge's carriers at 300 K", "program": "The DFT code and BoltzTraP2 26.3.1", "known_error": "We have no test on bands as narrow as its holes', whose masses depend strongly on the functional, and whose real carriers often hop as small polarons, while in our tests the electrons' masses of 12 semiconductors were 8% off HSE06's."}, "notes": ["A carrier's mass is the harmonic mean over directions.", "The distance to the next band is the least at one k-point, among the states within 0.1 eV of the edge.", "The remaining notes are on the crystal's structure and ground state.", "The gap of a halide in r²SCAN+rVV10 is typically 25 to 35% too narrow, by our tests."], "values": {"electron_mass_mₑ": 0.48, "electron_masses_by_direction_mₑ": {"along c": 0.45, "along a": 0.49, "along b": 0.52}, "electron_density_of_states_mass_mₑ": 0.48, "effective_density_of_conduction_states_at_300_K_per_cm3": 8.2e+18, "conduction_bottom_at": "Γ", "distance_to_the_next_conduction_band_eV": 0.59, "hole_mass_mₑ": 4.2, "hole_masses_by_direction_mₑ": {"along b": 3.5, "along c": 3.8, "along a": 5.7}, "hole_density_of_states_mass_mₑ": 4.3, "effective_density_of_valence_states_at_300_K_per_cm3": 2.3e+20, "valence_top_at": "Γ", "distance_to_the_next_valence_band_eV": 0.0}, "structure": {"cell": {"a": 7.689, "b": 12.565, "c": 4.438}, "sites": [["K", "4g", 0.0786, 0.3165, 0], ["Sr", "2b", 0, 0, 0.5], ["Cl", "4g", 0.2336, 0.0474, 0], ["Cl", "4h", 0.1426, 0.7913, 0.5]], "relaxed_in": "r²SCAN+rVV10", "starting_structure": "a calculated one from the Alexandria database"}, "ground_state": {"method": "r²SCAN+rVV10", "program": "dft", "energy_above_hull_meV_per_atom": 18, "magnetic_order": "none"}, "notes_on_the_results": {"notes": ["The remaining notes are on the crystal's structure and ground state.", "Another structure of this formula, one from the Materials Project in space group Cc, lies 7 meV per atom below the crystal."]}, "run_times": {"this_property": ["r²SCAN+rVV10 single point with band energies, 6 runs (14 atoms, 30 k-points): from 10 s (bands at 36 k-points) to 33 s (bands at 250 k-points) on 16 vCPUs (Intel Xeon), summing to 2.1 min.", "BoltzTraP2, band interpolation and Boltzmann transport (14 atoms, 12 bands, 445 irreducible k-points): 12 s on 4 vCPUs (Intel Xeon).", "Together these used 34 vCPU-minutes."]}}